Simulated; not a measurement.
{"formula": "Li2PaTiSe4", "space_group": "P2/m", "property": "band gap", "method": {"name": "HSE06, without phonons or spin–orbit coupling", "program": "dft", "known_error": "We have no test on such magnets, and in our tests on four magnetic dioxides of actinides HSE06 missed the measured gap by 0.3 eV on average."}, "notes": ["Whether the gap is direct is judged in the zone of the magnetic cell, which is twice as large as the crystal's primitive cell and folds its bands.", "HSE06 can hold up moments and open a false gap in a compound that is really a metal, as many with one d electron or a mixed valence are.", "HSE06 with spin–orbit coupling isn't set up here for magnets.", "Spin–orbit coupling, which is left out, splits a partly filled f shell, and may change this gap markedly.", "The remaining notes are on the crystal's structure and ground state.", "Few compounds of Pa have been made, so a missing competing phase is likelier than usual.", "A partly filled 5f shell has several states in r²SCAN, and a calculation can end in one that is up to 0.1 eV per atom above the lowest, with another gap and another ranking of the magnetic orders.", "r²SCAN puts the filled 5f levels of protactinium too high and the empty ones too low, which can close a gap.", "r²SCAN can give a metal moments that are too large, or that the real one lacks, and can choose the wrong order."], "caution": "The crystal's structure or ground state is in some doubt; see the notes after the results.", "values": {"band_gap_eV": 0.41, "gap_type": "indirect", "least_direct_gap_eV": 0.51, "band_gap_with_spin_orbit_eV": null}, "structure": {"cell": {"a": 6.675, "b": 3.899, "c": 6.963, "beta": 108.41}, "sites": [["Li", "1a", 0, 0, 0], ["Li", "1e", 0.5, 0.5, 0], ["Pa", "1f", 0, 0.5, 0.5], ["Ti", "1g", 0.5, 0, 0.5], ["Se", "2m", 0.2648, 0, 0.7583], ["Se", "2n", 0.2682, 0.5, 0.2581]], "relaxed_in": "r²SCAN", "starting_structure": "a calculated one from the Alexandria database"}, "ground_state": {"method": "r²SCAN", "program": "dft", "energy_above_hull_meV_per_atom": 0, "band_gap_eV": 0.0, "band_gap_with_spin_orbit_eV": 0.0, "magnetic_order": "antiferromagnetic"}, "notes_on_the_results": {"notes": ["The remaining notes are on the crystal's structure and ground state.", "The ground state's moments on protactinium are the spins alone, without the orbital moments that spin–orbit coupling brings. The real moments on protactinium, and their order, may be quite different, or they may vanish.", "The ground state's bands, in r²SCAN, touch or overlap only slightly, and that functional can close a real gap."]}, "run_times": {"this_property": ["HSE06 single point with band energies, 2 runs (16 atoms, 40 k-points, spin-polarised): 16 min (bands at 5 k-points) and 18 min (bands at 6 k-points) on 16 vCPUs (Intel Xeon).", "HSE06 single point with band energies (16 atoms, 40 k-points, bands at 6 k-points, spin-polarised): 9.9 min on 32 vCPUs (Intel Xeon).", "PBEsol+U single point, 2 runs (16 atoms, 8 k-points, spin-polarised): 13 to 52 s each on 4 vCPUs (Intel Xeon).", "PBEsol+U search for the lowest filling of the orbitals (16 atoms, 8 k-points, spin-polarised, light settings): 63 s on 4 vCPUs (Intel Xeon).", "Together these used 14 vCPU-hours."]}}